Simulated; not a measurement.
{"formula": "K3GdF6", "space_group": "P2_1/c", "property": "the optical frequencies, with the atoms that move in each", "method": {"name": "lattice dynamics at Γ, starting from the crystal as relaxed in BEEF-vdW", "program": "VASP 6.6.1", "run_in": "BEEF-vdW", "as_run": ["VASP calculated the vibrations at Γ from displacements in BEEF-vdW, for the relaxed crystal, in its magnetic order."], "in_general": "The harmonic frequencies at the zone centre of the primitive cell are calculated in the ground state's own method and magnetic order, for a metal or an insulator. They leave out the longitudinal shift, anharmonicity and the rest of the zone, so they can't show that a crystal is stable. Against 15 or more crystals' measurements, r²SCAN's and HSE06's highest frequency was typically 2 or 3% off, more if soft. Our DFT code gives the force constants, or VASP the forces on displaced atoms, from which our own scripts take them. The scripts impose the crystal's symmetry and the acoustic sum rule, and find the modes."}, "notes": ["VASP calculated the vibrations at Γ from displacements in BEEF-vdW, for the relaxed crystal, in its magnetic order."], "values": {"lowest_optical_vibration_at_Γ_in_cm⁻¹": 34, "highest_vibration_at_Γ_without_the_longitudinal_shift_in_cm⁻¹": 427}, "structure": {"cell": {"a": 6.51, "b": 6.767, "c": 11.265, "beta": 124.31}, "sites": [["K", "2a", 0, 0, 0], ["K", "4e", 0.2289, 0.0524, 0.7449], ["Gd", "2d", 0.5, 0, 0.5], ["F", "4e", 0.1666, 0.1769, 0.4481], ["F", "4e", 0.2582, 0.727, 0.4262], ["F", "4e", 0.3949, 0.0619, 0.2754]], "relaxed_in": "BEEF-vdW", "starting_structure": "a calculated one from the Materials Project"}, "notes_on_the_results": {"notes": ["Optical vibrations at Γ in cm⁻¹, each with the element that has the largest share of its kinetic energy: 34 (43% F), 35 (49% F), 55 (81% F), 56 (62% F), 60 (81% F), 65 (61% Gd), 71 (71% K), 73 (40% K), 86 (73% K), 90 (42% F), 90 (54% K), 92 (68% F), 92 (52% F), 95 (90% K), 96 (60% F), 101 (64% K), 105 (62% K), 112 (47% F), 120 (72% F), 121 (80% K), 126 (49% K), 129 (58% K), 131 (81% K), 134 (74% K), 137 (43% F), 138 (58% K), 142 (53% F), 143 (62% K), 143 (57% F), 148 (45% F), 153 (56% F), 154 (69% K), 167 (74% F), 170 (80% F), 177 (52% F), 179 (93% F), 185 (66% F), 197 (100% F), 198 (59% F), 200 (87% F), 202 (72% F), 203 (100% F), 208 (97% F), 216 (79% F), 224 (99% F), 315 (86% F), 319 (85% F), 321 (85% F), 325 (100% F), 332 (83% F), 332 (100% F), 335 (100% F), 335 (84% F), 348 (81% F), 360 (99% F), 424 (100% F), 427 (100% F). In a polar crystal these are the transverse frequencies.", "Each element's frequency in cm⁻¹, if one of its atoms moved in every primitive cell, all in step, with the other atoms held, as a root mean square over sites and directions: K 122, Gd 160 and F 231. The root mean square of all the frequencies at Γ, with the three acoustic ones as zero, is 198 cm⁻¹."]}, "run_times": {"this_calculation": ["VASP, BEEF-vdW forces in one displaced cell for Γ phonons, 30 runs (20 atoms, 24 k-points, spin-polarised): 11 to 19 min each on 16 vCPUs, summing to 7.1 h."]}}